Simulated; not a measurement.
{"formula": "ZrNiSn", "space_group": "F-43m", "property": "the elastic constants, and the bulk, shear and Young's moduli", "method": {"name": "small strains, starting from the crystal as relaxed in PBEsol", "program": "our DFT code", "run_in": "PBEsol", "as_run": ["Our DFT code strained the relaxed crystal, in PBEsol."], "in_general": "The cell is strained slightly along each independent direction, its atoms are relaxed, and the elastic constants are read from the stresses, in the ground state's own method and magnetic order. The moduli are Hill's means for a dense polycrystal at 0 K. They say how a perfect crystal gives at first, and nothing of when it yields or breaks. Our DFT code, VASP or ABINIT gives the forces and stresses, and our own scripts fit the constants to them. Outside our DFT code they also relax the atoms, and they correct VASP's stress for its cutoff."}, "notes": ["Our DFT code strained the relaxed crystal, in PBEsol."], "values": {"bulk_modulus_in_GPa": 135, "shear_modulus_in_GPa": 80, "Young's_modulus_in_GPa": 200}, "structure": {"cell": {"a": 6.069}, "sites": [["Zr", "4a", 0, 0, 0], ["Ni", "4c", 0.25, 0.25, 0.25], ["Sn", "4b", 0.5, 0.5, 0.5]], "relaxed_in": "PBEsol", "starting_structure": "a calculated one from the Materials Project"}, "notes_on_the_results": {"notes": ["Elastic constants in GPa (atoms relaxed under strains of about 1%): C₁₁ = 259, C₁₂ = 73.3, C₄₄ = 72.4.", "A polycrystal, by Hill's mean: bulk modulus 135 GPa, shear modulus 80.0 GPa, Young's modulus 200 GPa, Poisson's ratio 0.25."]}, "run_times": {"this_calculation": ["Our DFT code, PBEsol relaxation in a fixed cell for the elastic constants, 2 runs (3 atoms, 1,024 k-points, 5 steps): 50 to 54 s each on 4 vCPUs (AMD EPYC)."]}}